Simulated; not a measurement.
{"step": "SiF2I* → SiF2* + I*", "face": "tetragonal MoSi₂(110)", "about": "Part of a network of reactions for the thermal atomic layer deposition of MoSi2 on itself. The slab was cut from the crystal at rev-vdW-DF2's lattice (a = 3.215, c = 7.867 Å), and is 6.8 Å thick, with its lowest 50% of atoms held and Mo and Si outermost. In rev-vdW-DF2 its surface energy is 8% above that of the lowest face that was tried, (112), at chemical potentials midway between those of the film's equilibria with its two neighbouring solids. In rev-vdW-DF2's tests of this slab with Cl, CO and an adatom, a finer k-mesh than the energies' moved an energy of adsorption by up to 0.005 eV (0.2%), a wider cell (where the site was the same) by 0.007 eV (0.3%), and more held layers by 0.04 eV (2.1%), where the percentages are of those energies' mean size. The film is taken to be this form of the crystal, though it may grow in another, or be amorphous.", "method": "Plane-wave PAW DFT in our DFT code. rev-vdW-DF2 made the structures and vibrations, from starts that learned potentials proposed, and r²SCAN+rVV10, optB88-vdW and RPBE are single points on those structures. optB88-vdW is close kin to rev-vdW-DF2, so their agreement shows little, and RPBE has no dispersion, so it binds large fragments too weakly. A star marks what is adsorbed. Each fragment is alone in its cell on a clean face, where a film that grows is crowded and rough. Energies are electronic, with no zero-point energy unless they say so. The slab is Mo28Si56, with its lowest 42 atoms held, in a cell of 1.25 nm² by 22.5 Å, with a dipole correction. Its k-mesh is 2×2 shifted for structures and 3×3 for energies, which are extrapolated from a Gaussian smearing of 0.2 eV. Each energy had a search for lower electronic states. rev-vdW-DF2's also tested for a magnet, and the other methods have spin only where it found one. Wavenumbers are with the slab held still, so by the reduced mass the stretch of a bond to one of its atoms is too low, by up to about half where that atom is much the lighter. Reactants and products are each at their lowest found, and apart, from runs that aren't among those timed here. Atoms count as bonded within 1.22 times the sum of their covalent radii plus 0.1 Å, and hollows of different stacking aren't told apart.", "search": "The learned potential PET-MAD began 18 scans and 40 guesses with the bonds half made, and refined the lowest, which it also tried at 24 other places. Another learned potential climbed from 32 copies of the lowest tops. DFT tried 3 of the lowest paths, and a lower one may exist. Moves between sites and conformers are taken to be faster than the step. One calculator jumped between all these structures, which is the likely cause of any warning on its trajectory's energy.", "known_errors": ["Against 15 barriers of small molecules on Ru, Rh, Ir and NiAl, derived from measurements (three are those of functionals that match molecular beams, one of them RPBE), the mean absolute error was 0.41 eV (46% of the mean size) in rev-vdW-DF2, 0.50 (55%) in r²SCAN+rVV10, 0.35 (39%) in optB88-vdW and 0.16 (18%) in RPBE. On average rev-vdW-DF2 put the 7 from the gas 0.56 eV (77%) too low, the 5 splittings on the surface 0.29 eV (31%) too low and the 3 recombinations 0.28 eV (22%) too high. In rev-vdW-DF2, 29 differences between them of over 0.2 eV (0.87 on average) were 58% off, and 86% had the right sign. So rev-vdW-DF2 missed our pass mark (0.2 eV and 25%, with differences under 50% off and 85% right in sign). RPBE met it. Trends between faces are barely tested. No measured case had a halogen, a precursor or a large ligand, or was on Mo or a silicide.", "A random 162 steps were searched again on PET-MAD alone, about three times as hard and from another seed. In rev-vdW-DF2 its top was over 0.1 eV lower (about 14% of a typical barrier) in 24, and that much higher in 11. Only 10 of the lower ones were converged saddles that lead to the products, and those were at most 0.5 eV lower.", "As a test of the program alone, VASP made r²SCAN+rVV10 single points on the same structures for 1099 steps of smaller fragments without spin. Its barriers differed from our DFT code's by a mean 0.004 eV (0.6% of their mean size), and by at most 0.03."], "outcome": "On the lowest proposed path DFT found no saddle, and its products relaxed straight back to the reactants. The path may rise further, so the barrier is a lower bound for it. The top is no stationary point: DFT relaxed it with its reacting coordinates held where PET-MAD's path was highest, and with springs on any other bond within the adsorbate that was about to part.", "top_above_the_reactants_eV": {"r²SCAN+rVV10": 0.05, "optB88-vdW": 0.03, "RPBE": 0.05}, "reaction_energy_eV": {"rev-vdW-DF2": 0.16, "r²SCAN+rVV10": 0.19, "optB88-vdW": 0.15, "RPBE": 0.1, "range": "0.09 eV, 60% of their mean size (0.04 eV without RPBE)", "signs": "agree"}, "rates": {"about": "By transition-state theory, at kT/h over the highest in free energy of the top and the two sides, with no tunnelling, diffusion or count of equivalent paths. Where two fragments meet, a constant is per site, and is to be multiplied by both coverages. The adsorbate's atoms vibrate harmonically on a rigid slab, with imaginary modes and those under 50 cm⁻¹ raised to that, which understates the entropy of what is loosely bound.", "°C": [200, 300, 400], "forward": {"rev-vdW-DF2_zero_point_change_to_the_top_eV": -0.01, "rev-vdW-DF2_prefactor_over_the_top_at_300_°C_per_s": "2.8e+12", "log10_rate_constant_per_s": {"rev-vdW-DF2": [11.8, 12.2, 12.2], "r²SCAN+rVV10": [11.5, 11.9, 12.1], "optB88-vdW": [11.9, 12.2, 12.3], "RPBE": [12.0, 12.1, 12.1], "range": [0.5, 0.3, 0.2], "range_without_RPBE": [0.4, 0.3, 0.2]}}, "backward": {"rev-vdW-DF2_zero_point_change_to_the_top_eV": -0.01, "rev-vdW-DF2_prefactor_over_the_top_at_300_°C_per_s": "9.0e+11", "log10_rate_constant_per_s": {"rev-vdW-DF2": [13.0, 13.1, 12.9], "r²SCAN+rVV10": [13.0, 13.1, 13.0], "optB88-vdW": [13.0, 13.0, 12.9], "RPBE": [12.6, 12.5, 12.4], "range": [0.4, 0.6, 0.6], "range_without_RPBE": [0.0, 0.1, 0.1]}}}, "in_rev-vdW-DF2": {"apart": {"SiF2I*": "Si to 1 Mo; I to 1 Mo", "SiF2*": "Si to 1 Mo", "I*": "I to 1 Mo"}, "along_the_path": {"before": {"eV_against_the_top_on_the_structures_mesh": -0.03, "parting_Si2–I4_Å": 2.91, "bonded": "Si to 1 Mo; I to 1 Mo"}, "top": {"eV_against_the_top_on_the_structures_mesh": 0.0, "parting_Si2–I4_Å": 3.29, "bonded": "Si to 1 Mo; I to 1 Mo"}}, "at_the_top": {"bonds_to_the_slab_Å": {"Si2–Mo(s)": [2.41], "I4–Mo(s)": [2.83]}, "own_bonds_Å": {"F1–Si2": 1.61, "Si2–F3": 1.61}, "bader_charge_e": -0.46, "bader_charges_e": {"F1": -0.86, "Si2": 1.67, "F3": -0.86, "I4": -0.4}, "work_function_eV": {"clean": 4.45, "with_it": 5.11}, "d_band_centre_of_the_bonded_atoms_when_clean_eV": -0.11, "largest_move_of_a_slab_atom_Å": 0.09, "wavenumbers_cm-1": "15i 26 38 60 102 112 171 182 196 350 810 847", "structure_Å": "F1 0.00 0.00 3.28; Si2 -1.24 0.22 2.28; F3 -2.47 0.46 3.29; I4 -1.84 -2.99 2.69; Mo(s) -1.15 0.73 -0.07; Mo(s) -1.99 -3.64 -0.05"}}, "notes": ["In rev-vdW-DF2, r²SCAN+rVV10, optB88-vdW, RPBE the top lies below the reactants or the products, so the barrier is only the rise to the higher of those."], "run_times": ["a search for a fragment's poses with the learned potential PET-MAD (88 atoms): 443 s on 16 vCPUs (AMD EPYC).", "a search for a step's saddles with the learned potential PET-MAD (88 atoms): 617 s on 16 vCPUs (AMD EPYC).", "rev-vdW-DF2 search for a saddle and its ends in our DFT code, with the learned potential PET-MAD choosing the steps, 2 runs (88 atoms): 379 to 574 s each on 16 vCPUs (AMD EPYC).", "rev-vdW-DF2 relaxation of a slab in our DFT code (84 atoms): 23 s on 16 vCPUs (AMD EPYC).", "rev-vdW-DF2 single point on a slab in our DFT code, with a search for lower electronic states, 3 runs (84 to 88 atoms): 35 to 332 s each on 16 vCPUs (AMD EPYC, Intel Xeon).", "r²SCAN+rVV10 single point on a slab in our DFT code, with a search for lower electronic states, 2 runs (84 to 88 atoms): 139 to 251 s each on 16 vCPUs (AMD EPYC, Intel Xeon).", "optB88-vdW single point on a slab in our DFT code, with a search for lower electronic states, 2 runs (84 to 88 atoms): 63 to 85 s each on 16 vCPUs (Intel Xeon).", "RPBE single point on a slab in our DFT code, with a search for lower electronic states, 2 runs (84 to 88 atoms): 65 to 101 s each on 16 vCPUs (Intel Xeon).", "searches for saddles and their ends with a learned potential, and not DFT (88 atoms): 17 s on one shared H100.", "rev-vdW-DF2 force constants of an adsorbate by finite differences in our DFT code (88 atoms): 648 s on 16 vCPUs (Intel Xeon)."]}